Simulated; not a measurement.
{"material": "amorphous Ta₀.₈La₀.₂O₁.₉₇N₀.₂₂ on monolayer WSe₂", "family": "amorphous insulators on monolayer channels", "design": {"channel": "WSe2", "host": "Ta", "guest": "La", "share": 0.2, "nitrogen": 0.1}, "what": "one periodic stack of amorphous Ta₀.₈La₀.₂O₁.₉₇N₀.₂₂ and monolayer WSe₂, with two interfaces", "formula": "La7Ta29W12H8N8O75Se24", "method": "A stack is periodic, with one perfect trigonal prismatic sheet of 12 formula units between the two faces of a film of the insulator. The film was melted and quenched alone by the learned potential PET-MAD, with every mass set to 25 u, and four hydrogens on each face, which extra anions balance (two H₂O in an oxide). Restraints kept it within 21 Å, the anions apart, and each hydrogen on an anion near its face. That potential, with D3's dispersion, laid the sheet on the film and set the stack's height. Then r²SCAN+rVV10 relaxed its atoms for up to about eight steps at Γ, and r²SCAN at one other k-point lined up the sheet and the film's middle by the potentials at their atoms. The insulator's edges are medians over 6 cells of the glass alone, which PET-MAD quenched and r²SCAN relaxed. They are from PBE0 with 1/ε∞ of exact exchange, in one snapshot of PET-MAD's zero-point and 300 K vibrations. The sheet is cut from the 2H crystal, as r²SCAN+rVV10 relaxes that. Its edges are the free sheet's in HSE06, each moved as spin–orbit coupling moves r²SCAN's. The code is our DFT code, but for the crystal, the spin–orbit shifts and the glass's ε∞, which are VASP's.", "check_against_measurements": {"summary": "This method failed its check, against 20 barriers for holes by photoemission on MoS₂ and WS₂ of one or more layers. A change of insulator was 1.31 eV off (root mean square), where 0.5 was allowed and predicting no change gives 1.28. The values were 1.0 eV off, and the worst, one each of TiO₂ and ZnO, 2.5 eV. Three changes of channel on silica were 0.95 eV off, against 0.57. Six conduction edges by internal photoemission were from 0.4 eV too low to 1.4 eV too high. These figures are from before hydrogen was tethered to the anions in the melt. The channel's gap, which the barrier for electrons subtracts, is unchecked, as are the density, the permittivity and the bonds.", "properties": {}}, "caveats": ["The barriers rest on the dipoles of the film's faces, which the potential and the assumed amount of hydrogen set, and the standard errors leave that out. The potential feels no long-range field, and nothing keeps a film unpolarised. So a stack's barriers are for the film's middle, between faces whose own can differ by 2 eV. An insulator that is grown on a sheet may meet it quite differently, and its screening of the sheet's gap isn't included.", "A stack has a gap if r²SCAN gives it over 0.3 eV at its one k-point. The others are averaged in, and the mean is unsound if they are the majority.", "By our own rule, a cell is partly crystallised if its cations' strongest Bragg peak is over half a perfect crystal's. Glassy ones have 0.15 to 0.4 of it, and some lie between.", "The hybrid's gaps of these glasses can miss those of real films by about 2 eV either way. Silica's is 9.9 eV against a measured 8.9 (Afanas'ev and Stesmans, 2000).", "The quick quench leaves defects in some films, such as molecules of water, or silicon with under four anions."], "this_stack": {"electron_barrier_ev": 0.316, "hole_barrier_ev": 2.814, "r2scan_gap_at_one_k_point_ev": 1.923}, "mean_of_all_stacks": {"electron_barrier_ev": 0.647, "hole_barrier_ev": 2.483, "percent_with_a_gap": 100.0}, "partly_crystallised": false, "strongest_bragg_peak_of_the_cations": 0.2, "closest_pair_across_without_hydrogen": {"atoms": "Se–O", "angstrom": 3.01}, "hydrogens_on_no_anion": 0, "oxygens_with_two_or_more_hydrogens": 1, "quench_ps": 15.0, "structure_from_learned_potential": {"lattice_angstrom": [[11.424, 0.0, 0.0], [-5.712, 9.894, 0.0], [0.0, 0.0, 26.945]], "sites_fractional": [["W", 0.157, 0.6736, 0.0638], ["Se", 0.8243, 0.342, 0.0017], ["Se", 0.8236, 0.3392, 0.1255], ["W", 0.3236, 0.0074, 0.0633], ["Se", 0.9899, 0.6739, 0.0026], ["Se", 0.9911, 0.674, 0.126], ["W", 0.1585, 0.1741, 0.0632], ["Se", 0.8231, 0.8403, 0.0037], ["Se", 0.8235, 0.8418, 0.1262], ["W", 0.3239, 0.5076, 0.0638], ["Se", 0.9903, 0.1736, 0.002], ["Se", 0.9904, 0.1741, 0.1236], ["W", 0.4892, 0.8403, 0.0632], ["Se", 0.1581, 0.508, 0.0017], ["Se", 0.157, 0.5073, 0.1256], ["W", 0.491, 0.341, 0.0641], ["Se", 0.1564, 0.0061, 0.0019], ["Se", 0.1581, 0.0082, 0.1253], ["W", 0.6568, 0.674, 0.0649], ["Se", 0.3253, 0.3415, 0.002], ["Se", 0.3234, 0.3405, 0.1254], ["W", 0.8216, 0.0065, 0.0638], ["Se", 0.4915, 0.6738, 0.0022], ["Se", 0.4897, 0.675, 0.1257], ["W", 0.6571, 0.1744, 0.0631], ["Se", 0.3227, 0.8403, 0.0014], ["Se", 0.3235, 0.8412, 0.1251], ["W", 0.8242, 0.507, 0.0645], ["Se", 0.4905, 0.1751, 0.0018], ["Se", 0.4903, 0.1731, 0.1252], ["W", 0.9904, 0.8407, 0.0644], ["Se", 0.6585, 0.5085, 0.0031], ["Se", 0.6572, 0.507, 0.1266], ["W", 0.9908, 0.3423, 0.0633], ["Se", 0.6566, 0.0071, 0.0013], ["Se", 0.6545, 0.0071, 0.1243], ["Ta", 0.8228, 0.8859, 0.6599], ["N", 0.9072, 0.5466, 0.4618], ["O", 0.0711, 0.5099, 0.3039], ["Ta", 0.7777, 0.7172, 0.5583], ["Ta", 0.7295, 0.8489, 0.359], ["O", 0.6172, 0.5442, 0.7018], ["La", 0.6305, 0.5086, 0.2973], ["O", 0.2243, 0.0655, 0.3813], ["O", 0.1907, 0.7547, 0.4666], ["Ta", 0.7601, 0.6431, 0.7515], ["O", 0.0731, 0.1097, 0.7566], ["Ta", 0.5731, 0.9925, 0.6528], ["O", 0.074, 0.1225, 0.4898], ["O", 0.1127, 0.004, 0.8532], ["O", 0.1271, 0.4994, 0.4119], ["O", 0.7361, 0.4541, 0.779], ["Ta", 0.8001, 0.4006, 0.7259], ["O", 0.3242, 0.7237, 0.2465], ["Ta", 0.5662, 0.6391, 0.4638], ["O", 0.7564, 0.7176, 0.3335], ["O", 0.4188, 0.0182, 0.421], ["N", 0.4822, 0.8628, 0.6033], ["O", 0.2329, 0.7417, 0.7855], ["O", 0.5235, 0.241, 0.5407], ["Ta", 0.6294, 0.3073, 0.6031], ["O", 0.3688, 0.4336, 0.7484], ["O", 0.2836, 0.2032, 0.6729], ["Ta", 0.146, 0.0562, 0.7081], ["N", 0.3562, 0.2851, 0.8361], ["Ta", 0.498, 0.1299, 0.75], ["O", 0.9545, 0.2796, 0.3423], ["O", 0.7599, 0.3956, 0.6559], ["Ta", 0.069, 0.6264, 0.4185], ["O", 0.8229, 0.5772, 0.5572], ["O", 0.5826, 0.5809, 0.5417], ["O", 0.1128, 0.8681, 0.7011], ["Ta", 0.9346, 0.9491, 0.4743], ["O", 0.3252, 0.5402, 0.8301], ["O", 0.7005, 0.3717, 0.3485], ["O", 0.2007, 0.692, 0.6877], ["O", 0.7346, 0.0097, 0.2274], ["O", 0.1933, 0.3101, 0.3949], ["O", 0.7209, 0.9802, 0.6807], ["N", 0.4531, 0.9555, 0.7124], ["N", 0.7912, 0.3254, 0.5648], ["O", 0.8271, 0.7864, 0.8974], ["O", 0.5028, 0.5944, 0.2602], ["Ta", 0.1312, 0.4129, 0.3489], ["Ta", 0.2567, 0.8413, 0.7301], ["Ta", 0.4451, 0.4797, 0.8266], ["O", 0.9457, 0.8884, 0.5441], ["O", 0.9595, 0.3959, 0.7331], ["O", 0.3226, 0.5765, 0.3393], ["Ta", 0.4432, 0.3986, 0.6927], ["La", 0.8846, 0.139, 0.759], ["O", 0.536, 0.5416, 0.8907], ["O", 0.3998, 0.4924, 0.4568], ["N", 0.8066, 0.8155, 0.7223], ["O", 0.1536, 0.7863, 0.3782], ["Ta", 0.3071, 0.105, 0.8337], ["Ta", 0.8669, 0.1986, 0.5494], ["O", 0.6961, 0.1979, 0.7368], ["O", 0.5869, 0.7334, 0.4056], ["O", 0.0179, 0.199, 0.2388], ["La", 0.2826, 0.8127, 0.5491], ["Ta", 0.9273, 0.8905, 0.8423], ["O", 0.5005, 0.1371, 0.8182], ["O", 0.9675, 0.3516, 0.5014], ["O", 0.5349, 0.7684, 0.5025], ["O", 0.6649, 0.2778, 0.4509], ["O", 0.4189, 0.2535, 0.4445], ["O", 0.2076, 0.3424, 0.2927], ["O", 0.5759, 0.8381, 0.3202], ["N", 0.2912, 0.0415, 0.7605], ["O", 0.5144, 0.283, 0.7184], ["O", 0.0465, 0.8902, 0.4485], ["O", 0.1758, 0.8847, 0.5958], ["Ta", 0.2302, 0.9312, 0.427], ["O", 0.5359, 0.0131, 0.5133], ["Ta", 0.4106, 0.474, 0.5791], ["O", 0.9078, 0.755, 0.8012], ["O", 0.798, 0.0311, 0.511], ["O", 0.8288, 0.5204, 0.266], ["La", 0.1961, 0.5229, 0.7609], ["Ta", 0.874, 0.4256, 0.3073], ["O", 0.6152, 0.6061, 0.7973], ["Ta", 0.8428, 0.1241, 0.271], ["Ta", 0.4319, 0.6879, 0.2904], ["O", 0.8445, 0.9434, 0.4141], ["O", 0.9189, 0.5431, 0.3703], ["Ta", 0.7457, 0.4423, 0.4168], ["La", 0.1534, 0.0746, 0.5769], ["O", 0.7661, 0.7554, 0.4867], ["Ta", 0.4895, 0.1382, 0.4824], ["O", 0.8884, 0.6031, 0.7141], ["O", 0.3697, 0.4798, 0.647], ["O", 0.8374, 0.7373, 0.6268], ["O", 0.5439, 0.1403, 0.6337], ["La", 0.1822, 0.3666, 0.49], ["O", 0.7885, 0.2587, 0.2719], ["La", 0.0133, 0.6834, 0.6415], ["O", 0.6511, 0.5296, 0.4279], ["O", 0.2928, 0.0144, 0.4979], ["O", 0.529, 0.396, 0.618], ["Ta", 0.9186, 0.4855, 0.5295], ["O", 0.3148, 0.545, 0.5505], ["O", 0.0743, 0.5963, 0.5646], ["O", 0.3418, 0.0415, 0.8958], ["O", 0.839, 0.0076, 0.3207], ["O", 0.0534, 0.3175, 0.8049], ["N", 0.008, 0.0191, 0.6554], ["O", 0.0199, 0.2252, 0.5771], ["O", 0.8459, 0.9849, 0.8217], ["Ta", 0.6156, 0.913, 0.5485], ["O", 0.7226, 0.0776, 0.5951], ["Ta", 0.3222, 0.2514, 0.3899], ["O", 0.7047, 0.8295, 0.5888], ["O", 0.423, 0.3387, 0.3344], ["O", 0.3029, 0.306, 0.5521], ["H", 0.2917, 0.34, 0.2979], ["H", 0.142, 0.2782, 0.2665], ["H", 0.0209, 0.1871, 0.2029], ["H", 0.2286, 0.6896, 0.251], ["H", 0.4906, 0.4972, 0.9209], ["H", 0.1069, 0.2935, 0.8257], ["H", 0.7361, 0.7084, 0.8961], ["H", 0.431, 0.0547, 0.8999]]}, "structure_after_r2scan": {"lattice_angstrom": [[11.424, 0.0, 0.0], [-5.712, 9.894, 0.0], [0.0, 0.0, 26.945]], "sites_fractional": [["W", 0.1504, 0.7179, 0.0656], ["Se", 0.8173, 0.3854, 0.0031], ["Se", 0.8164, 0.3843, 0.1274], ["W", 0.3168, 0.0511, 0.065], ["Se", 0.9841, 0.7178, 0.0035], ["Se", 0.9837, 0.7183, 0.1275], ["W", 0.15, 0.2171, 0.0652], ["Se", 0.816, 0.8854, 0.0039], ["Se", 0.8172, 0.8845, 0.1275], ["W", 0.317, 0.5514, 0.0657], ["Se", 0.9826, 0.2174, 0.0036], ["Se", 0.9812, 0.2178, 0.1264], ["W", 0.483, 0.8842, 0.0654], ["Se", 0.1508, 0.5517, 0.0034], ["Se", 0.1503, 0.5514, 0.1277], ["W", 0.4839, 0.3846, 0.0656], ["Se", 0.15, 0.0508, 0.0029], ["Se", 0.1502, 0.0506, 0.1272], ["W", 0.6504, 0.718, 0.0658], ["Se", 0.3167, 0.3845, 0.0037], ["Se", 0.3167, 0.3841, 0.1275], ["W", 0.8147, 0.0502, 0.0655], ["Se", 0.4837, 0.7174, 0.0035], ["Se", 0.484, 0.7184, 0.1277], ["W", 0.65, 0.2184, 0.0649], ["Se", 0.3165, 0.8839, 0.0033], ["Se", 0.317, 0.8849, 0.1274], ["W", 0.8174, 0.5513, 0.0656], ["Se", 0.4832, 0.2182, 0.0031], ["Se", 0.4836, 0.2175, 0.1272], ["W", 0.9834, 0.8846, 0.0652], ["Se", 0.6514, 0.5519, 0.0039], ["Se", 0.6506, 0.5511, 0.1277], ["W", 0.9836, 0.3859, 0.0652], ["Se", 0.6491, 0.0507, 0.003], ["Se", 0.6484, 0.0519, 0.127], ["Ta", 0.8087, 0.8565, 0.6606], ["N", 0.9152, 0.5233, 0.4604], ["O", 0.0832, 0.507, 0.3023], ["Ta", 0.7788, 0.7038, 0.5549], ["Ta", 0.7453, 0.8743, 0.3576], ["O", 0.6069, 0.5209, 0.7002], ["La", 0.6754, 0.5435, 0.3165], ["O", 0.2507, 0.1059, 0.3928], ["O", 0.1721, 0.7615, 0.4671], ["Ta", 0.7482, 0.6152, 0.7522], ["O", 0.0651, 0.0907, 0.7552], ["Ta", 0.5589, 0.9642, 0.6502], ["O", 0.0623, 0.1259, 0.4925], ["O", 0.1102, 0.9707, 0.8493], ["O", 0.1544, 0.5291, 0.4132], ["O", 0.72, 0.4247, 0.7778], ["Ta", 0.7921, 0.3753, 0.7258], ["O", 0.3449, 0.7133, 0.2446], ["Ta", 0.5853, 0.6297, 0.4571], ["O", 0.8116, 0.7757, 0.3306], ["O", 0.4182, 0.0046, 0.4181], ["N", 0.4701, 0.8374, 0.5989], ["O", 0.2228, 0.7181, 0.7858], ["O", 0.5314, 0.2104, 0.5397], ["Ta", 0.6288, 0.2818, 0.6021], ["O", 0.3556, 0.4117, 0.7448], ["O", 0.2673, 0.1793, 0.6693], ["Ta", 0.1382, 0.0334, 0.7086], ["N", 0.3418, 0.2577, 0.8311], ["Ta", 0.4875, 0.1052, 0.7452], ["O", 0.9577, 0.3138, 0.3598], ["O", 0.7555, 0.3705, 0.6561], ["Ta", 0.0725, 0.6364, 0.4159], ["O", 0.8437, 0.5771, 0.5549], ["O", 0.5945, 0.558, 0.5332], ["O", 0.0982, 0.8411, 0.7028], ["Ta", 0.9307, 0.9521, 0.4748], ["O", 0.3099, 0.5098, 0.8303], ["O", 0.7164, 0.3412, 0.3503], ["O", 0.1862, 0.6669, 0.6876], ["O", 0.7384, 0.9863, 0.2226], ["O", 0.2017, 0.3208, 0.3972], ["O", 0.707, 0.952, 0.6773], ["N", 0.4401, 0.9276, 0.7096], ["N", 0.799, 0.3153, 0.5661], ["O", 0.8406, 0.7747, 0.9052], ["O", 0.5349, 0.6045, 0.273], ["Ta", 0.1418, 0.4209, 0.3536], ["Ta", 0.2444, 0.8158, 0.7301], ["Ta", 0.4314, 0.4516, 0.8259], ["O", 0.9391, 0.8811, 0.542], ["O", 0.9502, 0.3701, 0.7356], ["O", 0.3317, 0.5841, 0.3419], ["Ta", 0.4335, 0.3783, 0.6906], ["La", 0.8725, 0.1101, 0.7617], ["O", 0.5159, 0.5011, 0.8905], ["O", 0.4203, 0.4596, 0.4476], ["N", 0.7932, 0.7884, 0.7231], ["O", 0.1538, 0.7995, 0.3766], ["Ta", 0.3042, 0.0817, 0.8317], ["Ta", 0.865, 0.1817, 0.5512], ["O", 0.6858, 0.1721, 0.7342], ["O", 0.6059, 0.7066, 0.3948], ["O", 0.0455, 0.1699, 0.2371], ["La", 0.2756, 0.8213, 0.5472], ["Ta", 0.9229, 0.8624, 0.8452], ["O", 0.4913, 0.1086, 0.8135], ["O", 0.9758, 0.3356, 0.5056], ["O", 0.5458, 0.7497, 0.4926], ["O", 0.6917, 0.2486, 0.4545], ["O", 0.4788, 0.2639, 0.44], ["O", 0.2117, 0.3415, 0.2963], ["O", 0.5836, 0.8542, 0.3241], ["N", 0.2824, 0.018, 0.7571], ["O", 0.5003, 0.2594, 0.715], ["O", 0.0433, 0.9035, 0.4438], ["O", 0.1626, 0.8786, 0.5964], ["Ta", 0.2316, 0.9461, 0.425], ["O", 0.5211, 0.9774, 0.5076], ["Ta", 0.4237, 0.4537, 0.5735], ["O", 0.8862, 0.7201, 0.8043], ["O", 0.7919, 0.0138, 0.512], ["O", 0.8283, 0.5098, 0.271], ["La", 0.1817, 0.4972, 0.7633], ["Ta", 0.8863, 0.4144, 0.3076], ["O", 0.5995, 0.5769, 0.7958], ["Ta", 0.8624, 0.1132, 0.2589], ["Ta", 0.4496, 0.6929, 0.2945], ["O", 0.8306, 0.956, 0.4177], ["O", 0.9181, 0.5464, 0.3692], ["Ta", 0.755, 0.412, 0.417], ["La", 0.1403, 0.0721, 0.5821], ["O", 0.774, 0.7408, 0.4801], ["Ta", 0.5032, 0.1259, 0.4766], ["O", 0.8768, 0.5775, 0.714], ["O", 0.3701, 0.4563, 0.6396], ["O", 0.8183, 0.7086, 0.6249], ["O", 0.5338, 0.117, 0.6351], ["La", 0.1894, 0.37, 0.4883], ["O", 0.8327, 0.2621, 0.2644], ["La", 0.0038, 0.6656, 0.6413], ["O", 0.6736, 0.5176, 0.4183], ["O", 0.2989, 0.0222, 0.4936], ["O", 0.5353, 0.3782, 0.6124], ["Ta", 0.9288, 0.476, 0.5297], ["O", 0.3377, 0.5344, 0.5428], ["O", 0.0867, 0.5893, 0.5633], ["O", 0.3504, 0.0455, 0.8966], ["O", 0.8524, 0.0411, 0.3212], ["O", 0.04, 0.2871, 0.8072], ["N", 0.9942, 0.986, 0.6568], ["O", 0.0033, 0.1975, 0.5871], ["O", 0.8428, 0.9571, 0.8237], ["Ta", 0.6049, 0.8909, 0.5446], ["O", 0.7032, 0.0553, 0.591], ["Ta", 0.3638, 0.2976, 0.3998], ["O", 0.6908, 0.8016, 0.5836], ["O", 0.4433, 0.3636, 0.3406], ["O", 0.3055, 0.2899, 0.5457], ["H", 0.2976, 0.3444, 0.3034], ["H", 0.156, 0.2706, 0.2704], ["H", 0.0682, 0.1721, 0.2024], ["H", 0.2474, 0.6711, 0.2474], ["H", 0.4667, 0.4504, 0.9194], ["H", 0.0955, 0.2644, 0.8276], ["H", 0.7508, 0.6963, 0.9075], ["H", 0.4354, 0.0483, 0.9006]]}, "definitions": "The barrier for holes is the channel's valence edge less the insulator's, and that for electrons is the insulator's conduction edge less the channel's. By our own rule, the glass's valence edge passes over one filled level for every 20 anions, which in oxides usually puts it 0.2 to 0.7 eV under the highest, and with nitrogen can put it further. Its conduction edge passes over up to as many empty levels that are spread over fewer than ten atoms.", "run_times": ["r²SCAN and HSE06 on the channel in our DFT code, 2 runs (3 to 12 atoms): 24 to 45 s each on 16 vCPUs (AMD EPYC, Intel Xeon).", "melt, quench and vibrations of the glass with PET-MAD, 6 runs (96 atoms): 2,032 to 2,554 s each on 4 vCPUs (AMD EPYC).", "r²SCAN relaxation of the glass in our DFT code, 6 runs (96 atoms): 201 to 747 s each on 16 vCPUs (AMD EPYC, Intel Xeon).", "levels of the glass in our DFT code, once with HSE06 and twice with dielectric-dependent PBE0, 6 runs (96 atoms): 239 to 379 s each on 16 vCPUs (AMD EPYC, Intel Xeon).", "melt and quench of the film with PET-MAD, 16 runs (127 atoms): 1,803 to 2,802 s each on 4 vCPUs (AMD EPYC).", "relaxation of the sheet on the film with PET-MAD and D3, 16 runs (163 atoms): 360 to 1,049 s each on 4 vCPUs (AMD EPYC).", "r²SCAN+rVV10 relaxation of the stack in our DFT code, 16 runs (163 atoms): 88 to 225 s each on 16 vCPUs (AMD EPYC, Intel Xeon)."]}